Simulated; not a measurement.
{"formula": "KLuGeS3", "space_group": "P2_1/m", "property": "relaxed structure and formation energy", "method": {"name": "r²SCAN+rVV10", "program": "dft"}, "notes": ["A learned potential took the relaxation's first steps, and DFT finished it. No distortion of lower symmetry was looked for, except any that an order of spins or orbitals brings, so the crystal may be unstable against one.", "The hull is built from a list of measured and predicted phases of these elements, in the same method. Most of those were relaxed by a learned potential and then loosely by DFT, which in a few left the potential's cell as it was.", "A label such as S1 counts that element's sites, in the structure's order.", "The formation energy is relative to bcc K, hcp Lu (ferromagnetic in r²SCAN+rVV10, unlike the real metal; the moments lower that metal by about 25 meV per Lu atom), diamond Ge and orthorhombic S₈.", "Our list of phases has no other structure of this formula, so none was compared.", "The gap in r²SCAN+rVV10 is typically 20 to 30% too narrow, by our tests."], "values": {"formation_energy_eV_per_atom": -1.512, "energy_above_hull_meV_per_atom": 35, "cohesive_energy_eV_per_atom": 4.65, "band_gap_eV": 1.38, "gap_is_direct": false, "least_direct_gap_eV": 1.48, "density_g_per_cm3": 4.17, "volume_Å3_per_atom": 25.39, "magnetic_order": "none", "dimensions_of_bonding": 3, "is_polar": false, "nearest_neighbours_Å": {"Ge–S": 2.31, "Lu–S": 2.63, "K–S": 3.17}, "neighbours": {"K": "7 S at 3.17 to 3.59 Å and 1 Ge at 3.31 Å", "Lu": "6 S at 2.63 to 2.71 Å [LuS₆ octahedron, angles 85 to 96°]", "Ge": "3 S (1 at 2.31 and 2 at 2.48 Å) [GeS₃ trigonal pyramid]", "S1": "1 Ge at 2.31 Å, 2 Lu at 2.71 Å and 2 K at 3.28 Å", "S2": "3 Lu (1 at 2.63 and 2 at 2.65 Å) and 2 K at 3.17 Å", "S3": "2 Ge at 2.48 Å, 1 Lu at 2.70 Å and 3 K (1 at 3.32 and 2 at 3.59 Å)"}, "shortest_distances_of_other_pairs_Å": {"Ge–Ge": 2.86, "Lu–Ge": 3.53, "Lu–Lu": 3.77, "K–K": 3.81, "K–Lu": 3.86}, "lowest_mixture_of_other_formulas": [{"formula": "KLuGeS4", "space_group": "P2_1", "share_of_atoms": 0.583, "formation_energy_eV_per_atom": -1.419, "structure_is_by_analogy": true}, {"formula": "KLuS2", "space_group": "R-3m", "share_of_atoms": 0.333, "formation_energy_eV_per_atom": -2.156, "structure_is_from": "the Materials Project"}, {"formula": "Ge", "share_of_atoms": 0.083}], "energy_above_that_mixture_meV_per_atom": 35}, "structure": {"cell": {"a": 8.083, "b": 3.811, "c": 10.443, "beta": 108.72}, "sites": [["K", "2e", 0.2307, 0.25, 0.2738], ["Lu", "2e", 0.6353, 0.25, 0.1538], ["Ge", "2e", 0.135, 0.25, 0.5595], ["S", "2e", 0.1142, 0.25, 0.7753], ["S", "2e", 0.6045, 0.25, 0.8951], ["S", "2e", 0.6611, 0.25, 0.4185]], "relaxed_in": "r²SCAN+rVV10", "before_relaxation": {"source": "a calculated one from the Open Quantum Materials Database", "space_group": "P2_1/m", "cell": {"a": 8.168, "b": 3.848, "c": 10.593, "beta": 108.64}, "sites": [["K", "2e", 0.2255, 0.25, 0.2666], ["Lu", "2e", 0.6355, 0.25, 0.1525], ["Ge", "2e", 0.1364, 0.25, 0.5624], ["S", "2e", 0.1153, 0.25, 0.7783], ["S", "2e", 0.6029, 0.25, 0.896], ["S", "2e", 0.6599, 0.25, 0.4137]]}}, "notes_on_the_results": {"notes": ["Through its 6 S, Lu shares edges with 4 Lu and 2 Ge. Through its 3 S, Ge shares edges with 2 Lu, and corners with 2 Ge (Ge–S–Ge 100°). That count leaves out K.", "No moments survive from a start with parallel spins.", "The band gap is indirect, from a point near k = (0.5, 0.11, −0.5) to Γ. The least direct gap lies at Γ. Here k is in the reciprocal axes of the conventional cell."], "on_the_method": {"known_error": "On compounds with a large volume per atom in our tests, it missed measured formation enthalpies by 0.06 eV per atom and volumes by 1.7% on average. Its competing phases and elements may have used any of our builds. Put on one zero, their energies agreed within 0.13 meV per atom in nine of ten, but about one magnetic run in fifty ended in another state."}}, "run_times": {"relaxation_and_ground_state": ["The learned potential PET-MAD, first guess at the structure, which DFT may not use (12 atoms): 12 s on 4 vCPUs (AMD EPYC).", "r²SCAN+rVV10 single point (12 atoms, 30 k-points, spin-polarised): 18 s on 4 vCPUs (AMD EPYC).", "r²SCAN+rVV10 single point (12 atoms, 120 k-points): 10 s on 16 vCPUs (AMD EPYC).", "r²SCAN+rVV10 relaxation (12 atoms, 30 k-points, 6 steps): 10 s on 16 vCPUs (AMD EPYC).", "r²SCAN+rVV10 single point with band energies, 2 runs (12 atoms, 36 k-points): 7 s (bands at 62 k-points) and 10 s (bands at 89 k-points) on 16 vCPUs (AMD EPYC).", "Together these used 12 vCPU-minutes."]}}